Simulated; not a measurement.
{"formula": "LuTiO3Br", "space_group": "C2/m", "property": "relaxed structure and formation energy", "method": {"name": "r²SCAN", "program": "dft", "known_error": "On oxides and halides in our tests, it missed measured formation enthalpies by 0.07 eV per atom and volumes by 1% on average. Its competing phases and elements may have used any of our builds. Put on one zero, their energies agreed within 0.13 meV per atom in nine of ten, but about one magnetic run in fifty ended in another state."}, "notes": ["A learned potential took the relaxation's first steps, and DFT finished it. No distortion of lower symmetry was looked for, except any that an order of spins or orbitals brings, so the crystal may be unstable against one.", "The hull is built from a list of measured and predicted phases of these elements, in the same method. Most of those were relaxed by a learned potential and then loosely by DFT, which in a few left the potential's cell as it was.", "In our tests the cohesive energies of 22 transition metals missed by 0.4 eV per atom on average, and a compound carries its elements' errors in proportion.", "A label such as O1 counts that element's sites, in the structure's order.", "Our list of phases has no other structure of this formula, so none was compared.", "In a wide-gap oxide of Ti, V, Nb, Ta, Mo or W, the gap in r²SCAN is typically 0 to 15% below the measured edge of absorption, by our tests."], "structure": {"cell": {"a": 9.829, "b": 3.868, "c": 10.005, "beta": 106.6}, "sites": [["Lu", "4i", 0.225, 0, 0.2159], ["Ti", "4i", 0.3817, 0, 0.5692], ["O", "4i", 0.1691, 0, 0.4361], ["O", "4i", 0.3441, 0, 0.7412], ["O", "4i", 0.4225, 0, 0.3779], ["Br", "4i", 0.1093, 0, 0.901]], "relaxed_in": "r²SCAN", "before_relaxation": {"source": "a calculated one, made by putting other elements into a structure from the Materials Project or the Crystallography Open Database and relaxing it with the learned potential PET-OMat", "space_group": "C2/m", "cell": {"a": 9.941, "b": 3.876, "c": 10.037, "beta": 106.56}, "sites": [["Lu", "4i", 0.2261, 0, 0.2178], ["Ti", "4i", 0.3829, 0, 0.5711], ["O", "4i", 0.1699, 0, 0.4335], ["O", "4i", 0.3438, 0, 0.7432], ["O", "4i", 0.4228, 0, 0.3768], ["Br", "4i", 0.11, 0, 0.9028]]}}, "values": {"formation_energy_eV_per_atom": -3.241, "energy_above_hull_meV_per_atom": 0, "cohesive_energy_eV_per_atom": 6.39, "band_gap_eV": 3.1, "gap_is_direct": false, "least_direct_gap_eV": 3.12, "density_g_per_cm3": 6.39, "volume_Å3_per_atom": 15.19, "magnetic_order": "none", "dimensions_of_bonding": 3, "is_polar": false, "nearest_neighbours_Å": {"Ti–O": 1.84, "Lu–O": 2.13, "Lu–Br": 2.98}, "neighbours": {"Lu": "4 O (2 at 2.13, 1 at 2.14 and 1 at 2.42 Å) and 4 Br (2 at 2.98, 1 at 3.03 and 1 at 3.16 Å) [LuO₄Br₄ triangular dodecahedron]", "Ti": "6 O at 1.84 to 2.13 Å [TiO₆ octahedron, uneven bonds, angles 78 to 104°]", "O1": "3 Ti (2 at 1.99 and 1 at 2.13 Å) and 1 Lu at 2.42 Å", "O2": "1 Ti at 1.86 Å and 2 Lu at 2.13 Å", "O3": "2 Ti at 1.84 and 2.06 Å and 1 Lu at 2.14 Å", "Br": "4 Lu (2 at 2.98, 1 at 3.03 and 1 at 3.16 Å)"}, "shortest_distances_of_other_pairs_Å": {"Ti–Ti": 3.03, "Lu–Ti": 3.28, "Lu–Lu": 3.87}, "lowest_mixture_of_other_formulas": [{"formula": "TiO2", "space_group": "I4_1/amd", "share_of_atoms": 0.5, "formation_energy_eV_per_atom": -3.326, "structure_is_from": "the Materials Project"}, {"formula": "LuOBr", "space_group": "R-3m", "share_of_atoms": 0.5, "formation_energy_eV_per_atom": -3.156, "structure_is_from": "Alexandria"}], "energy_above_that_mixture_meV_per_atom": 0}, "notes_on_the_results": {"notes": ["Through its 4 O and 4 Br, Lu shares edges with 5 Lu and 3 Ti, and corners with 4 Lu and 1 Ti. Through its 6 O, Ti shares edges with 3 Lu and 3 Ti, and corners with 1 Lu and 2 Ti (Ti–O–Ti 152°).", "The formation energy is relative to hcp Lu (ferromagnetic in r²SCAN, unlike the real metal; the moments lower that metal by about 25 meV per Lu atom), ω-Ti (lower in r²SCAN than its usual form), O₂ molecules and solid Br₂.", "The TiO₂ in the mixture lies 14 meV per atom below its usual form, which is in space group P4_2/mnm (COD 9001681).", "The LuOBr in the mixture lies 16 meV per atom below a measured form, which is in space group P4/nmm (COD 2214421).", "No moments survive from a start with parallel spins.", "The band gap is indirect, from a point near k = (0.52, 0, −0.58) to the zone-boundary point k = (1, 0, 0). The least direct gap lies at a point near k = (0.52, 0, −0.58). Here k is in the reciprocal axes of the conventional cell."]}, "run_times": {"relaxation_and_ground_state": ["The learned potential PET-MAD, first guess at the structure, which DFT may not use (12 atoms): 14 s on 4 vCPUs (AMD EPYC).", "r²SCAN single point, 2 runs (12 atoms): 13 s (200 k-points) and 17 s (48 k-points, spin-polarised) on 4 vCPUs (Intel Xeon).", "r²SCAN relaxation (12 atoms, 48 k-points, 6 steps): 13 s on 4 vCPUs (Intel Xeon Platinum 8488C).", "r²SCAN single point with band energies, 2 runs (12 atoms, 48 k-points): 11 s (bands at 17 k-points) and 14 s (bands at 106 k-points) on 4 vCPUs.", "Together these used 5.5 vCPU-minutes."]}}